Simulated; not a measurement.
{"fragment": "AlH2", "formula": "AlH2", "face": "NiAl(110)", "about": "Part of a network of reactions for the thermal atomic layer deposition of NiAl on itself. The slab was cut from the crystal at rev-vdW-DF2's lattice (a = 2.881 Å), and is 6.2 Å thick, with its lowest 50% of atoms held and Al and Ni outermost. In rev-vdW-DF2 it had the lowest surface energy of 8 endings of 5 low-index faces that aren't polar, each in its smallest cell, at chemical potentials midway between those of the film's equilibria with its two neighbouring solids. In rev-vdW-DF2's tests of this slab with Cl, CO and an adatom, a finer k-mesh than the energies' moved an energy of adsorption by up to 0.02 eV (1.2%), a wider cell (where the site was the same) by 0.01 eV (1.1%), and more held layers by 0.04 eV (2.9%), where the percentages are of those energies' mean size.", "method": "Plane-wave PAW DFT. rev-vdW-DF2 made the structures and vibrations, from starts that learned potentials proposed, and r²SCAN+rVV10, optB88-vdW and RPBE are single points on those structures. optB88-vdW is close kin to rev-vdW-DF2, so their agreement shows little, and RPBE has no dispersion, so it binds large fragments too weakly. A star marks what is adsorbed. Each fragment is alone in its cell on a clean face, where a film that grows is crowded and rough. Energies are electronic, with no zero-point energy unless they say so. The slab is Al32Ni32, with its lowest 32 atoms held, in a cell of 0.94 nm² by 22.5 Å, with a dipole correction. Its k-mesh is 2×2 shifted for structures and 3×3 for energies, which are extrapolated from a Gaussian smearing of 0.2 eV. Each energy had a search for lower electronic states. rev-vdW-DF2's also tested for a magnet, and the other methods have spin only where it found one. Free molecules and solids were relaxed in rev-vdW-DF2 too, in cells and meshes of their own, and each method has one cutoff for them and the slab. Atoms count as bonded within 1.22 times the sum of their covalent radii plus 0.1 Å, and hollows of different stacking aren't told apart. Wavenumbers are with the slab held still, so by the reduced mass the stretch of a bond to one of its atoms is too low, by up to about half where that atom is much the lighter.", "search": "The learned potential PET-MAD relaxed 32 starts, which were made by docking it at random sites. It then tried 16 changes to the lowest. Another learned potential relaxed 96 more starts. DFT relaxed 2 of the proposed structures.", "known_errors": ["Against 9 binding energies of H, O and small molecules on Ru, Rh and Ir, derived from measurements, the mean absolute error was 0.33 eV (29% of the mean size) in rev-vdW-DF2, 0.49 (43%) in r²SCAN+rVV10, 0.33 (29%) in optB88-vdW and 0.29 (25%) in RPBE. In rev-vdW-DF2, all of them were too strong. RPBE's error is mostly that of NH₃ and two alkanes, which it binds too weakly or not at all. In rev-vdW-DF2, 7 differences between them of over 0.2 eV (0.61 on average) were 25% off, and 100% had the right sign. So rev-vdW-DF2 missed our pass mark (0.2 eV and 25%, with differences under 50% off and 85% right in sign). Trends between faces are barely tested. No measured case had a halogen, a precursor or a large ligand, or was on Mo or a compound.", "In all 26 whole reactions that were checked against tabulated enthalpies (of metal halides, carbonyls and RuO₄), all four methods put the way from the gaseous precursor to the film too far uphill, by a mean 1.6 to 1.9 eV a molecule (47% to 57% of the mean size). Their spread doesn't show this error, and how it's shared among the steps is unknown.", "A random 75 early fragments were searched again, about three times as hard and from another seed. In rev-vdW-DF2 that found a state over 0.1 eV lower (3% of a mean formation energy) in 6 of them, by at most 0.8 eV. The larger ones among them had had about 50 to 65 starts on PET-MAD, where later ones have 112."], "first_starts_that_became_something_else_on_PET-MAD": {"Al* + 2 H*": 6, "AlH* + H*": 2}, "formation_energy_eV": {"reaction": "Al(solid) + H2(g) → AlH2*", "rev-vdW-DF2": -0.63, "r²SCAN+rVV10": -0.82, "optB88-vdW": -0.67, "RPBE": -0.36, "range": "0.46 eV, 74% of their mean size (0.19 eV without RPBE)", "signs": "agree"}, "in_rev-vdW-DF2": {"bonded": "Al to 2 Al and 2 Ni; H to 1 Ni", "bonds_to_the_slab_Å": {"Al1–Ni(s)": [2.35, 2.4], "Al1–Al(s)": [2.82, 2.82], "H3–Ni(s)": [1.55]}, "own_bonds_Å": {"Al1–H2": 1.58, "Al1–H3": 1.87}, "bader_charge_e": 0.55, "bader_charges_e": {"Al1": 1.69, "H2": -0.69, "H3": -0.46}, "work_function_eV": {"clean": 4.89, "with_it": 4.88}, "d_band_centre_of_the_bonded_atoms_when_clean_eV": -1.53, "largest_move_of_a_slab_atom_Å": 0.23, "wavenumbers_cm-1": "126 173 281 297 367 450 878 1618 1889", "poses_and_their_eV_above_it_on_the_structures_mesh": [["Al to 2 Al and 2 Ni; H to 1 Ni", 0.0], ["Al to 2 Al and 2 Ni; H to 1 Al", 0.14]], "structure_Å": "Al1 0.00 0.00 1.82; H2 0.10 0.14 3.40; H3 -1.07 -1.51 1.58; Al(s) 1.66 -1.31 -0.04; Al(s) -1.79 1.13 -0.04; Ni(s) -0.93 -1.32 0.05; Ni(s) 0.76 1.07 -0.13"}, "run_times": ["a search for a fragment's poses with the learned potential PET-MAD (67 atoms): 120 s on 16 vCPUs (AMD EPYC).", "relaxations with a learned potential, and not DFT (67 atoms): 10 s on one shared H100.", "rev-vdW-DF2 relaxation of a slab, 3 runs (64 to 67 atoms): 23 to 38 s each on 16 vCPUs (AMD EPYC).", "rev-vdW-DF2 single point on a slab, with a search for lower electronic states, 3 runs (64 to 67 atoms): 11 to 217 s each on 16 vCPUs (AMD EPYC).", "r²SCAN+rVV10 single point on a slab, with a search for lower electronic states, 2 runs (64 to 67 atoms): 71 to 109 s each on 16 vCPUs (AMD EPYC).", "optB88-vdW single point on a slab, with a search for lower electronic states, 2 runs (64 to 67 atoms): 18 to 33 s each on 16 vCPUs (AMD EPYC).", "RPBE single point on a slab, with a search for lower electronic states, 2 runs (64 to 67 atoms): 17 to 26 s each on 16 vCPUs (AMD EPYC).", "rev-vdW-DF2 force constants of an adsorbate by finite differences in the DFT code (67 atoms): 168 s on 16 vCPUs (AMD EPYC)."]}